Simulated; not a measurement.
{"formula": "Be2SiO4", "space_group": "R-3", "property": "relaxed structure and ground state", "method": {"name": "MS2", "program": "VASP 6.6.1", "in_general": "The crystal is relaxed with density functional theory in VASP, a plane-wave PAW code, using MS2, a meta-GGA functional, with spin. DFT starts from a learned potential's guess (PET-MAD or PET-OMat) where that lies near the starting structure, and from the starting structure too where the guess goes far. A few collinear magnetic orders are tried wherever a moment survives, and the relaxation keeps the starting symmetry unless such an order lowers it. All this is at 0 K, for perfectly ordered crystals, without zero-point energy, spin–orbit coupling, a Hubbard U or long-range dispersion forces. VASP gives the energies, forces and stresses, and our own optimiser moves the atoms and the cell, with the stress corrected for the finite cutoff. In our tests, runs on one structure settled in states up to 0.17 eV per atom apart, and volumes were up to 8% too small."}, "values": {"volume_Å3_per_atom": 8.78, "density_g_per_cm3": 2.98, "formation_energy_eV_per_atom": -2.848, "band_gap_eV": 6.42, "least_direct_gap_eV": 6.46, "magnetic_order": "none"}, "structure": {"cell": {"a": 12.458, "c": 8.229}, "sites": [["Be", "18f", 0.016, 0.2102, 0.4156], ["Be", "18f", 0.0178, 0.2119, 0.0844], ["Si", "18f", 0.0163, 0.2119, 0.7499], ["O", "18f", 0.0003, 0.6674, 0.5834], ["O", "18f", 0.087, 0.2089, 0.5844], ["O", "18f", 0.0882, 0.2095, 0.2497], ["O", "18f", 0.0882, 0.21, 0.9155]], "relaxed_in": "MS2", "starting_structure": "a measured one from the Crystallography Open Database", "before_relaxation": {"space_group": "R-3", "cell": {"a": 12.472, "c": 8.251}, "sites": [["Be", "18f", 0.0159, 0.2102, 0.4156], ["Be", "18f", 0.0178, 0.2119, 0.0846], ["Si", "18f", 0.016, 0.2116, 0.7499], ["O", "18f", 0.0001, 0.6672, 0.5834], ["O", "18f", 0.0866, 0.2089, 0.5849], ["O", "18f", 0.0885, 0.2097, 0.2497], ["O", "18f", 0.0878, 0.2101, 0.915]]}}, "measured": ["Measured at an unlisted temperature: a = 12.472 Å and c = 8.251 Å (Downs and Gibbs, American Mineralogist 72, 769, 1987; COD 9001088). The relaxed volume is 0.5% smaller. In the measured cell, the relaxed fractional coordinates put every atom within 0.01 Å of its measured place."], "notes_on_the_results": {"notes": ["Relaxed Be₂SiO₄: space group R-3, 42 atoms in the primitive cell, 8.78 Å³ per atom, 2.98 g/cm³", "Neighbours: Be1 and Be2 have 4 O at 1.63 to 1.65 Å [BeO₄ tetrahedron, angles 108 to 114°]. Si has 4 O (3 at 1.63 and 1 at 1.64 Å) [SiO₄ tetrahedron]. O1, O2, O3 and O4 have 1 Si at 1.63 to 1.64 Å and 2 Be at 1.63 to 1.65 Å. The shortest Be–Be distance is 2.73 Å, Be–Si 2.75 Å and Si–Si 3.71 Å.", "Formation energy: −2.848 eV per atom, from hcp Be (space group P6_3/mmc), Si (space group Fd-3m) and O₂ molecules.", "Magnetism: no moments survive from a start with parallel spins.", "Band gap (MS2): 6.42 eV, indirect, from a point near k = (0, 0, 0.39) to Γ. At their nearest, the two edges' k-points lie 0.30 Å⁻¹ apart. The least direct gap is 6.46 eV, at Γ. Here k is in the reciprocal axes of the conventional cell."]}, "run_times": {"this_calculation": ["The learned potential PET-MAD, first guess at the structure, which DFT may not use (42 atoms): 22 s on 4 vCPUs (AMD EPYC).", "VASP, MS2 single point (42 atoms, 3×3×3 k-mesh, spin-polarised, light settings): 7.3 min on 4 vCPUs (Intel Xeon).", "VASP, MS2 single point (42 atoms, 4×4×4 k-mesh): 4.0 min on 16 vCPUs (AMD EPYC).", "The learned potential PET-OMat, finite-difference Hessian to precondition DFT's relaxation (42 atoms): 11 s on 4 vCPUs (AMD EPYC).", "VASP, MS2 relaxation (42 atoms, 3×3×3 k-mesh, 3 steps): 4.4 min on 16 vCPUs (AMD EPYC).", "VASP, MS2 single point with band energies (42 atoms, 3×3×3 k-mesh, bands at 67 k-points): 13 min on 16 vCPUs (AMD EPYC).", "Together these used 6.3 vCPU-hours."]}}